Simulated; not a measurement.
{"formula": "Ba3Ca4Sn4", "space_group": "Immm", "property": "electric field gradients and quadrupole couplings", "method": {"name": "r²SCAN", "program": "dft", "known_error": "In our tests on 74 crystals, 83 quadrupole couplings of various elements lay typically 10% from the measured ones, and within 25% four times in five, though small ones can be far off."}, "notes": ["The gradients are for atoms at rest. Vzz is the tensor's principal value of largest size. A coupling is the size of eQVzz/h, for the isotope's tabulated quadrupole moment Q (Stone, IAEA, INDC(NDS)-0833, 2021). A site's number counts its element's sites in the structure's order.", "Spin–orbit coupling is left out, which can move the gradients at and beside Sn. In our tests it moved some heavy elements' by next to nothing, and Bi's in Bi₂Se₃ by over half."], "caution": "The crystal's structure or ground state is in some doubt; see the notes after the results.", "values": {"sites": {"Ba1": {"Vzz_1e21_V_per_m2": 5.85, "asymmetry": 0.17, "Vzz_axis": "along a", "isotope": "137Ba", "quadrupole_coupling_size_MHz": 33.4, "highest_NQR_line_MHz": 16.8}, "Ba2": {"Vzz_1e21_V_per_m2": -5.66, "asymmetry": 0.7, "Vzz_axis": "along a", "isotope": "137Ba", "quadrupole_coupling_size_MHz": 32.3, "highest_NQR_line_MHz": 17.4}, "Ca": {"Vzz_1e21_V_per_m2": -1.18, "asymmetry": 0.73, "isotope": "43Ca", "quadrupole_coupling_size_MHz": 1.16, "highest_NQR_line_MHz": 0.236}, "Sn1": {"Vzz_1e21_V_per_m2": 25.3, "asymmetry": 0.13}, "Sn2": {"Vzz_1e21_V_per_m2": -2.65, "asymmetry": 0.75}}}, "structure": {"cell": {"a": 5.335, "b": 8.456, "c": 17.888}, "sites": [["Ba", "2a", 0, 0, 0], ["Ba", "4j", 0.5, 0, 0.3899], ["Ca", "8l", 0, 0.2907, 0.326], ["Sn", "4h", 0, 0.1799, 0.5], ["Sn", "4i", 0, 0, 0.2109]], "relaxed_in": "r²SCAN", "starting_structure": "a calculated one from the Alexandria database"}, "ground_state": {"method": "r²SCAN", "program": "dft", "energy_above_hull_meV_per_atom": 12, "magnetic_order": "none"}, "notes_on_the_results": {"notes": ["The remaining notes are on the crystal's structure and ground state.", "In r²SCAN, a gap as narrow as this crystal's is often half the real one, or less."]}, "run_times": {"this_property": ["r²SCAN single point with electric field gradients (11 atoms, 120 k-points): 15 s on 4 vCPUs (AMD EPYC)."]}}